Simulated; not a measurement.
{"material": "amorphous As₃₂Ge₁₈Se₃₁S₁₉", "nominal_atomic_percent": {"As": 32.0, "Ge": 18.0, "S": 19.0, "Se": 31.0}, "how_its_cells_were_made": "A learned potential (a NEP) cooled 6 melts of about 100 atoms (starting temperature 1200 K) at 0.7 K/ps, under 0.3 GPa, and another, PET-MAD, annealed them. VASP, in r²SCAN+rVV10 without spin, then relaxed each glass's atoms and volume at 0 K. The melts were cooled under a load, which was chosen to bring six trial glasses near their measured densities. So fast a quench leaves more disorder than a real glass has, and the composition may really crystallise or unmix.", "cell": "Number 2 of 6. One cell's values scatter about the glass's.", "atoms_in_the_cell": {"As": 32, "Ge": 18, "S": 19, "Se": 31}, "structure": {"method": "A learned potential's quench, last relaxed in r²SCAN+rVV10 by our DFT code.", "cubic_cell_side_angstrom": 14.063, "positions_angstrom": {"As": [[5.06, 0.58, 0.37], [7.46, 4.11, 8.09], [12.8, 3.93, 11.27], [1.33, 10.67, 7.27], [13.69, 6.25, 13.82], [7.54, 10.4, 12.22], [8.34, 8.73, 9.25], [10.56, 9.95, 6.96], [2.76, 12.57, 6.45], [0.7, 4.25, 4.39], [1.43, 7.71, 11.27], [5.92, 6.78, 6.17], [3.69, 5.59, 6.63], [6.4, 3.3, 11.96], [0.17, 2.23, 10.13], [7.65, 1.16, 11.67], [11.59, 2.51, 5.36], [6.78, 12.04, 14.0], [0.68, 3.54, 1.97], [13.04, 8.18, 1.2], [13.47, 0.92, 5.05], [13.39, 11.2, 5.85], [12.59, 4.44, 1.09], [6.24, 13.94, 3.49], [13.69, 8.26, 9.6], [5.28, 12.34, 7.02], [1.18, 3.97, 11.5], [9.8, 2.12, 10.89], [2.17, 7.23, 2.93], [7.59, 6.69, 10.58], [12.56, 2.67, 13.39], [4.16, 2.29, 11.49]], "Ge": [[10.11, 11.4, 1.52], [2.5, 10.77, 11.2], [5.56, 3.03, 4.55], [4.21, 9.62, 5.51], [7.05, 5.01, 4.84], [4.47, 9.48, 0.54], [1.56, 5.65, 1.13], [7.74, 8.52, 13.77], [6.59, 0.79, 9.48], [11.53, 0.35, 8.29], [9.86, 6.88, 3.94], [1.67, 5.72, 9.84], [4.27, 3.6, 1.11], [12.73, 12.52, 2.7], [9.67, 14.03, 4.73], [10.38, 9.38, 10.43], [0.61, 13.02, 10.38], [9.19, 9.1, 1.67]], "S": [[12.56, 4.47, 4.86], [5.45, 10.1, 7.31], [10.28, 13.23, 6.91], [4.76, 0.92, 4.86], [6.04, 10.71, 1.66], [4.27, 3.46, 6.47], [4.58, 1.84, 9.36], [11.41, 10.72, 8.98], [1.16, 2.25, 5.31], [0.4, 0.65, 11.77], [8.61, 12.95, 0.89], [2.78, 12.59, 9.94], [10.78, 11.9, 3.69], [8.78, 8.99, 3.8], [4.68, 0.24, 12.29], [3.05, 8.89, 10.19], [12.46, 9.11, 6.04], [4.22, 4.35, 3.15], [3.16, 1.67, 0.94]], "Se": [[9.05, 4.98, 9.74], [7.46, 1.9, 3.16], [10.79, 7.25, 1.41], [9.78, 7.74, 7.6], [3.86, 11.25, 13.11], [0.17, 11.03, 11.63], [8.9, 6.75, 12.63], [10.15, 2.5, 13.26], [13.8, 13.48, 8.24], [13.89, 7.5, 3.37], [3.77, 11.7, 4.45], [13.07, 0.79, 2.67], [9.89, 10.85, 12.28], [2.14, 8.7, 6.17], [8.92, 4.5, 6.23], [3.93, 5.7, 9.05], [11.9, 7.68, 11.12], [5.61, 7.51, 14.03], [7.68, 12.64, 4.95], [2.35, 9.23, 1.57], [6.45, 2.8, 0.28], [0.37, 11.24, 3.68], [12.18, 11.92, 0.48], [3.42, 5.21, 13.71], [14.01, 6.19, 8.28], [11.83, 2.66, 7.79], [7.97, 1.77, 7.81], [6.29, 12.52, 9.28], [8.04, 5.56, 2.78], [5.33, 8.02, 4.2], [10.69, 13.96, 10.47]]}}, "density": {"method": "The volume that VASP's r²SCAN+rVV10 gave after the learned potential's quench.", "known_error": "It was about 4% under the measured density in 32 chalcogenide glasses and films.", "g_per_cm3": 4.04}, "thermal_conductivity": {"method": "Calculated by the harmonic theory of Allen and Feldman, in r²SCAN+rVV10 without spin, by our plane-wave PAW DFT code. That relaxed the cell's atoms again at its volume, to 0.003 eV/Å, and found its force constants by perturbation theory, at 300 eV and Γ. They were interpolated to 4×4×4 wavevectors, with the long-ranged forces of the Born charges. A mode's diffusivity sums its couplings to the others by the heat flux, and we gave that sum's delta function a Gaussian's standard deviation of 0.48 meV, which is four spacings of the lower half of the modes. The modes have Bose–Einstein statistics, and the structure is frozen at every temperature. Anharmonicity, the long free paths of sound waves, any electrons' heat and a film's interfaces are left out.", "known_error": "It usually reads low, and it failed its check on changes. For about 35 chalcogenide glasses and films at room temperature, it gave a median of about 0.75 of the measured value, and 0.6 to 1.15 for eight in ten. Most bulk selenides read about 0.7, as did Ge₂Sb₂Te₅, the best-measured film, while one laboratory's films and two Te-rich glasses mostly read high. It followed the changes among bulk Ge–Ga–Se glasses, but among like tellurides it did worse than assuming none. Other temperatures are unchecked, and many such glasses soften or crystallise below 600 K.", "at_300_k_w_per_m_k": 0.173, "along_x_y_and_z_at_300_k_w_per_m_k": [0.177, 0.182, 0.16], "by_temperature_w_per_m_k": {"100 K": 0.154, "150 K": 0.165, "200 K": 0.169, "250 K": 0.172, "300 K": 0.173, "400 K": 0.174, "500 K": 0.175, "600 K": 0.175}}, "dielectric_response": {"method": "Perturbation theory in r²SCAN+rVV10 by our DFT code, on one shifted k-point, with the ions' part from the harmonic modes at Γ. One soft mode can dominate that part in a cell.", "known_error": "These weren't checked against measurements, and defect levels in a quenched cell's gap can inflate them. In 99 chalcogenide cells the electronic constant was a median 6% above that of a method in VASP, and the static one 9%.", "electronic_dielectric_constant": 7.57, "static_dielectric_constant": 10.5, "mean_born_charges_e": {"As": 0.82, "Ge": 2.43, "S": -1.52, "Se": -1.32}}, "run_times": ["r²SCAN+rVV10 relaxation, perturbation theory with a field and Allen–Feldman sums in our DFT code (100 atoms): 814 s on 16 vCPUs (AMD EPYC)."]}